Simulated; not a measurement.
{"formula": "Pb3O2(SO4)", "space_group": "P2_1/m", "property": "dielectric response", "method": {"name": "r²SCAN perturbation theory for the field, and r²SCAN+rVV10 finite displacements for the vibrations, at 0 K", "program": "dft", "known_error": "In our tests of r²SCAN on salts of Pb or Bi, without spin–orbit coupling, the static permittivity was typically 17% from the measured one and up to 68% (12 crystals), and no electronic permittivity under 10 was compared with a measurement."}, "notes": ["The indices and the reflectance, at normal incidence, hold well below the gap and above the vibrations, and the polarisability is by Clausius and Mossotti's relation. A single permittivity is a mean over directions, and the single index and the reflectance follow from the mean electronic permittivity. The principal indices are listed lowest first, and the birefringence is their spread.", "Tensors have x along a and y in the plane of a and b, and a Born tensor is that of the atom at its site's listed position, with a row for each direction of the field. An element's sites are numbered in the structure's order.", "The listed frequencies are harmonic, at Γ and transverse, with each degenerate set given once. Stability away from Γ wasn't calculated.", "The remaining notes are on the crystal's structure and ground state.", "The gap in r²SCAN+rVV10 is typically 20 to 30% too narrow, by our tests.", "With spin–orbit coupling a gap in r²SCAN+rVV10 is usually too narrow, so it needn't be nearer the real one than the gap without."], "values": {"static_permittivity": 19.5, "electronic_permittivity": 4.35, "ionic_permittivity": 15.1, "refractive_index": 2.08, "principal_refractive_indices": [1.987, 2.131, 2.133], "birefringence": 0.146, "reflectance_below_the_gap": 0.124, "electronic_polarisability_Å3_per_formula_unit": 20.2, "static_permittivity_tensor": [[18.5, 0, 4.3], [0, 26.6, 0], [4.3, 0, 13.4]], "electronic_permittivity_tensor": [[4.53, 0, 0.06], [0, 4.55, 0], [0.06, 0, 3.95]], "born_charges_e": [{"site": "Pb1", "mean": 2.94, "tensor": [[3.05, 0, 0.45], [0, 3.42, 0], [0.36, 0, 2.35]]}, {"site": "Pb2", "mean": 3.13, "tensor": [[2.56, 0, 0.17], [0, 3.35, 0], [0.26, 0, 3.47]]}, {"site": "Pb3", "mean": 2.94, "tensor": [[3.43, 0, 0.22], [0, 3.29, 0], [0.13, 0, 2.1]]}, {"site": "S", "mean": 4.05, "tensor": [[4.16, 0, -0.51], [0, 3.62, 0], [-0.1, 0, 4.36]]}, {"site": "O1", "mean": -2.03, "tensor": [[-2.42, 0, 0.59], [0, -1.3, 0], [0.62, 0, -2.38]]}, {"site": "O2", "mean": -1.88, "tensor": [[-1.33, 0, -0.51], [0, -1.44, 0], [-0.63, 0, -2.88]]}, {"site": "O3", "mean": -2.66, "tensor": [[-2.69, 0.25, -0.01], [0.38, -3.25, -0.31], [0.04, -0.3, -2.04]]}, {"site": "O4", "mean": -1.91, "tensor": [[-2.04, 0.65, -0.19], [0.57, -2.22, 0.32], [-0.37, 0.27, -1.48]]}], "infrared_active_frequencies_cm-1": [45, 52, 72, 73, 86, 92, 100, 105, 107, 120, 135, 151, 224, 286, 328, 390, 410, 418, 453, 515, 584, 587, 598, 956, 1034, 1049, 1137], "permittivity_that_each_adds": [3.03, 0.41, 0.16, 0.43, 2.54, 1.23, 0.96, 0.95, 0.16, 1.68, 0.25, 0.02, 1.02, 0.06, 0.68, 0.59, 0.42, 0.0, 0.01, 0.1, 0.03, 0.03, 0.05, 0.02, 0.11, 0.09, 0.1], "other_optical_frequencies_cm-1": [32, 40, 59, 63, 65, 74, 83, 92, 93, 94, 118, 131, 143, 146, 156, 276, 316, 354, 402, 427, 429, 449, 513, 587, 594, 600, 958, 1027, 1063, 1139], "highest_polar_longitudinal_frequency_cm-1": 1182}, "structure": {"cell": {"a": 7.12, "b": 5.747, "c": 7.996, "beta": 101.55}, "sites": [["Pb", "2e", 0.0829, 0.25, 0.373], ["Pb", "2e", 0.225, 0.25, 0.8473], ["Pb", "2e", 0.6035, 0.25, 0.4166], ["S", "2e", 0.6993, 0.25, 0.859], ["O", "2e", 0.8216, 0.25, 0.726], ["O", "2e", 0.8241, 0.25, 0.0294], ["O", "4f", 0.1762, 0.0011, 0.6198], ["O", "4f", 0.4267, 0.5412, 0.1653]], "relaxed_in": "r²SCAN+rVV10", "starting_structure": "a measured one from the Crystallography Open Database"}, "ground_state": {"method": "r²SCAN+rVV10", "program": "dft", "energy_above_hull_meV_per_atom": 4, "magnetic_order": "none"}, "notes_on_the_results": {"notes": ["Of the 15.1 that the ions add to the mean permittivity, 3.03 comes from the vibration at 45 cm⁻¹ (kinetic energy 71% O, 16% Pb and 13% S), 2.54 from that at 86 cm⁻¹ (51% O, 29% Pb and 20% S) and 1.68 from that at 120 cm⁻¹ (51% Pb, 35% O and 14% S). The polar vibrations' mean frequency, weighted by what each adds and taken over inverse squares, is 76 cm⁻¹.", "The lowest optical vibration's kinetic energy is 51% O and 41% Pb, and the highest one's 55% O and 45% S.", "The structure's symmetry forbids piezoelectricity."]}, "run_times": {"this_property": ["r²SCAN+rVV10 finite-difference Γ-point phonons with their ground state (20 atoms, 36 k-points): 2.3 min on 16 vCPUs (AMD EPYC).", "r²SCAN DFPT permittivity and Born charges with their ground state (20 atoms, 36 k-points, further k-points of its own for the field's response): 19 s on 16 vCPUs (AMD EPYC).", "Together these used 42 vCPU-minutes."]}}